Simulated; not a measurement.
{"formula": "C5H10N7NaO2", "space_group": "P-1", "property": "refractive index and optical absorption", "method": {"name": "r²SCAN+rVV10 by independent particles, moved to HSE06's gap, without excitons, local fields, phonons or spin–orbit coupling", "program": "dft", "known_error": "In our tests on 54 crystals with direct gaps over 1.2 eV, it missed the refractive index measured below the gap by 3% on average, while Abbe numbers were about a quarter too high, and absorption near the edge was often only half the measured."}, "notes": ["Local fields would lower the index and the absorption most for light polarised perpendicular to its chains.", "The onsets share the error of HSE06's gap. In our tests on 19 crystals other than halides to which it gave over 6 eV, HSE06 missed the measured gap, mostly an edge of absorption, by 0.65 eV on average, and was usually too narrow.", "Coordinates of k are in the reciprocal axes of the conventional cell.", "The remaining notes are on the crystal's structure and ground state.", "The gap in r²SCAN+rVV10 is typically 20 to 30% too narrow, by our tests."], "structure": {"cell": {"a": 6.919, "b": 8.124, "c": 8.423, "alpha": 92.73, "beta": 91.83, "gamma": 106.25}, "sites": [["Na", "2i", 0.1352, 0.0807, 0.1683], ["C", "2i", 0.1984, 0.5624, 0.6797], ["C", "2i", 0.2136, 0.3475, 0.8823], ["C", "2i", 0.25, 0.5137, 0.0864], ["C", "2i", 0.3953, 0.7599, 0.484], ["C", "2i", 0.4031, 0.676, 0.6363], ["O", "2i", 0.108, 0.1899, 0.4185], ["O", "2i", 0.2013, 0.9516, 0.9245], ["N", "2i", 0.2122, 0.5029, 0.8383], ["N", "2i", 0.2363, 0.6122, 0.9685], ["N", "2i", 0.2369, 0.349, 0.0395], ["N", "2i", 0.2374, 0.8051, 0.4249], ["N", "2i", 0.3004, 0.8854, 0.2929], ["N", "2i", 0.4477, 0.1908, 0.6083], ["N", "2i", 0.4881, 0.8877, 0.2735], ["H", "2i", -0.0154, 0.1799, 0.4772], ["H", "2i", 0.0851, 0.6326, 0.6789], ["H", "2i", 0.1466, 0.4491, 0.5979], ["H", "2i", 0.2094, 0.1768, 0.4972], ["H", "2i", 0.2009, 0.2409, 0.7975], ["H", "2i", 0.2182, 0.8393, 0.9482], ["H", "2i", 0.2679, 0.5618, 0.2092], ["H", "2i", 0.32, 1.0073, 0.8649], ["H", "2i", 0.4585, 0.776, 0.7319], ["H", "2i", 0.5122, 0.6014, 0.63]], "relaxed_in": "r²SCAN+rVV10", "starting_structure": "a measured one from the Crystallography Open Database"}, "values": {"refractive_index_at_long_wavelengths": 1.64, "electronic_permittivity": 2.69, "refractive_index_at_589_nm": 1.66, "refractive_index_at_589_nm_by_polarisation": {"at 54° from b": 1.58, "at 32° from a": 1.64, "at 34° from c": 1.75}, "birefringence_at_long_wavelengths": 0.16, "birefringence_at_589_nm": 0.17, "abbe_number": 46, "onset_of_direct_absorption_at_1_per_μm_eV": 6.43, "onset_above_band_gap_eV": 0.07, "onset_of_direct_absorption_at_10_per_μm_eV": 6.49, "direct_absorption_at_589_nm_per_μm": 0, "efficiency_of_an_ideal_solar_cell_0.5_μm_thick_by_direct_absorption_percent": 0.0}, "ground_state": {"method": "r²SCAN+rVV10", "program": "dft", "energy_above_hull_meV_per_atom": 188, "magnetic_order": "none"}, "notes_on_the_results": {"notes": ["Every transition is moved up by 1.05 eV, which makes the least direct gap 6.42 eV, as in HSE06. The band gap in HSE06 is 6.36 eV, and without phonons nothing is absorbed between the two.", "The transition across r²SCAN+rVV10's least direct gap, at a point near k = (0.04, 0.33, −0.4), is weak: its Kane energy 2|p|²/m is 0.17 eV, as a mean over polarisations. The first transition at that point whose mean Kane energy is 1 eV or more lies 0.15 eV higher. But absorption is strong just above that gap, so the transition across the least direct gap doesn't describe the edge.", "Some polarisation reaches 1 per μm at 6.42 eV, and at 6.61 eV all of them do, a spread of 0.19 eV. The first polarisation lies at 38° from a and the last at 42° from c, 87° apart.", "Up to 13 eV, the mean ε₂, smoothed, has a peak of 3.8 at 7.7 eV.", "The remaining notes are on the crystal's structure and ground state.", "Its volume ends 5% smaller than in the measured structure from which it began. The calculation leaves out thermal and zero-point expansion."]}, "run_times": {"this_property": ["HSE06 single point with band energies (50 atoms, 12 k-points, bands at 8 k-points): 35 s on 16 vCPUs (AMD EPYC).", "r²SCAN+rVV10 single point with independent-particle optics, 2 runs (50 atoms, 36 k-points): 26 s (1 k-point for the optics, 79 empty bands) and 4.3 min (115 empty bands) on 16 vCPUs (AMD EPYC).", "Together these used 85 vCPU-minutes."]}}